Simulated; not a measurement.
{"material": "amorphous Al₀.₈Hf₀.₂O₁.₆ on monolayer WSe₂", "family": "amorphous insulators on monolayer channels", "design": {"channel": "WSe2", "host": "Al", "guest": "Hf", "share": 0.2, "nitrogen": 0}, "what": "one cell of amorphous Al₀.₈Hf₀.₂O₁.₆", "formula": "Al36Hf9O72", "method": "Quenched from the melt with the learned potential PET-MAD, which also gave the vibrations, and relaxed with its cell in r²SCAN (our DFT code). The gap with vibrations is from one snapshot, so its difference from the gap at rest is noisy. A gap is at Γ. It passes over one filled level for every 20 anions, and up to as many empty ones that are spread over fewer than ten atoms. Our DFT code is version 0.2.0, and VASP is version 6.6.1, in our patched build r10. PET-MAD gives forces in two ways, as the gradient of its energy and by a quicker direct prediction, which needn't agree with it. This cell was quenched with the gradient, and the glasses in the method's own check against measurements with the direct forces. The optical permittivity is from r²SCAN in VASP.", "check_against_measurements": {"summary": "This method failed its check, against 20 barriers for holes by photoemission on MoS₂ and WS₂ of one or more layers. A change of insulator was 1.31 eV off (root mean square), where 0.5 was allowed and predicting no change gives 1.28. The values were 1.0 eV off, and the worst, one each of TiO₂ and ZnO, 2.5 eV. Three changes of channel on silica were 0.95 eV off, against 0.57. Six conduction edges by internal photoemission were from 0.4 eV too low to 1.4 eV too high. These figures are from before hydrogen was tethered to the anions in the melt. The channel's gap, which the barrier for electrons subtracts, is unchecked, as are the density, the permittivity and the bonds.", "properties": {}}, "caveats": ["By our own rule, a cell is partly crystallised if its cations' strongest Bragg peak is over half a perfect crystal's. Glassy ones have 0.15 to 0.4 of it, and some lie between.", "The hybrid's gaps of these glasses can miss those of real films by about 2 eV either way. Silica's is 9.9 eV against a measured 8.9 (Afanas'ev and Stesmans, 2000)."], "quench_ps": 13.8, "partly_crystallised": false, "density_g_cm3": 4.736, "optical_permittivity_zz": 3.08, "gap_ev": {"r2scan": 4.485, "hse06": 5.597, "dielectric_dependent_pbe0": 7.099, "dielectric_dependent_pbe0_with_vibrations": 6.89}, "cations": {"Al": {"anions_around": 4.722, "median_bond_angstrom": 1.821}, "Hf": {"anions_around": 6.222, "median_bond_angstrom": 2.104}}, "largest_force_left_ev_angstrom": 0.033, "structure_from_learned_potential": {"lattice_angstrom": [[10.962, 0.0, 0.0], [0.0, 10.962, 0.0], [0.0, 0.0, 10.962]], "sites_fractional": [["O", 0.6302, 0.1126, 0.7232], ["O", 0.9949, 0.2286, 0.1009], ["O", 0.4297, 0.8936, 0.9926], ["O", 0.7649, 0.673, 0.2182], ["O", 0.6524, 0.4471, 0.3349], ["O", 0.5945, 0.2546, 0.1214], ["O", 0.013, 0.4378, 0.663], ["Al", 0.9099, 0.8153, 0.6511], ["O", 0.1205, 0.7505, 0.3824], ["O", 0.9314, 0.9469, 0.7427], ["O", 0.5615, 0.0918, 0.9545], ["O", 0.6434, 0.51, 0.087], ["O", 0.9614, 0.251, 0.79], ["O", 0.8135, 0.0202, 0.3473], ["Al", 0.9216, 0.6548, 0.8381], ["O", 0.5069, 0.716, 0.2159], ["Al", 0.4182, 0.6745, 0.7096], ["Al", 0.1902, 0.721, 0.885], ["O", 0.2631, 0.5562, 0.307], ["Hf", 0.0494, 0.9197, 0.3856], ["O", 0.9182, 0.9164, 0.0587], ["Al", 0.0731, 0.278, 0.6681], ["Hf", 0.0625, 0.5667, 0.3575], ["Al", 0.2915, 0.1864, 0.6288], ["Al", 0.5884, 0.9249, 0.9917], ["O", 0.0328, 0.3857, 0.325], ["Al", 0.4142, 0.7175, 0.9906], ["O", 0.0694, 0.0947, 0.9278], ["O", 0.918, 0.8337, 0.4935], ["Al", 0.3398, 0.9248, 0.8589], ["Al", 0.9318, 0.193, 0.9442], ["Al", 0.8915, 0.3904, 0.7604], ["O", 0.5758, 0.7265, 0.9856], ["O", 0.6825, 0.8863, 0.8665], ["Hf", 0.9329, 0.7451, 0.0911], ["Hf", 0.1652, 0.1326, 0.1793], ["Al", 0.1083, 0.5675, 0.6651], ["O", 0.0181, 0.6974, 0.7024], ["O", 0.8004, 0.7098, 0.7261], ["O", 0.0375, 0.7084, 0.9386], ["Al", 0.7592, 0.9963, 0.777], ["O", 0.9065, 0.8385, 0.2647], ["Al", 0.6251, 0.4814, 0.7106], ["O", 0.7316, 0.9026, 0.6271], ["O", 0.1936, 0.3264, 0.8065], ["Al", 0.8319, 0.7384, 0.3701], ["O", 0.6837, 0.7678, 0.4373], ["O", 0.216, 0.5781, 0.7886], ["O", 0.4677, 0.6121, 0.4496], ["Al", 0.675, 0.7152, 0.8545], ["Al", 0.5075, 0.7535, 0.3706], ["Al", 0.2001, 0.1851, 0.8874], ["Al", 0.7733, 0.4782, 0.9775], ["O", 0.2588, 0.73, 0.0427], ["O", 0.659, 0.5571, 0.5735], ["O", 0.5679, 0.7288, 0.7177], ["O", 0.3995, 0.3736, 0.154], ["Al", 0.4994, 0.4454, 0.0515], ["O", 0.8228, 0.2642, 0.3066], ["O", 0.1728, 0.565, 0.5188], ["Al", 0.3042, 0.6453, 0.4554], ["Al", 0.321, 0.4014, 0.2871], ["O", 0.4044, 0.2462, 0.7256], ["O", 0.1816, 0.8855, 0.8363], ["O", 0.8965, 0.599, 0.4049], ["O", 0.8076, 0.6827, 0.9662], ["Al", 0.735, 0.5121, 0.2246], ["Al", 0.0734, 0.9984, 0.7984], ["O", 0.3832, 0.1184, 0.5138], ["O", 0.3316, 0.7427, 0.5941], ["O", 0.9034, 0.4993, 0.8725], ["O", 0.5909, 0.1421, 0.3669], ["O", 0.1785, 0.9619, 0.5056], ["Hf", 0.4186, 0.1931, 0.0646], ["O", 0.0404, 0.1188, 0.3405], ["Al", 0.107, 0.2635, 0.4182], ["O", 0.358, 0.7508, 0.8378], ["Al", 0.6791, 0.7197, 0.6024], ["O", 0.2334, 0.2375, 0.0391], ["O", 0.674, 0.8883, 0.1303], ["Hf", 0.3462, 0.4251, 0.8295], ["O", 0.1497, 0.931, 0.2202], ["O", 0.7421, 0.3619, 0.7099], ["O", 0.4047, 0.5503, 0.97], ["Hf", 0.2235, 0.7606, 0.2203], ["O", 0.3415, 0.0873, 0.1831], ["Al", 0.4831, 0.2298, 0.4503], ["O", 0.4705, 0.3339, 0.9319], ["O", 0.863, 0.4623, 0.1401], ["Al", 0.4804, 0.1162, 0.7935], ["O", 0.3411, 0.7884, 0.368], ["Al", 0.6981, 0.1801, 0.0011], ["O", 0.7883, 0.3121, 0.9653], ["O", 0.1641, 0.1182, 0.7166], ["O", 0.6669, 0.5407, 0.8519], ["O", 0.9852, 0.2329, 0.5277], ["O", 0.2228, 0.2671, 0.2998], ["O", 0.77, 0.1383, 0.5373], ["Al", 0.6867, 0.2341, 0.6328], ["Al", 0.5595, 0.4719, 0.4587], ["Al", 0.639, 0.7275, 0.1326], ["Al", 0.6826, 0.2036, 0.2478], ["O", 0.4548, 0.511, 0.7083], ["Al", 0.8171, 0.9645, 0.1768], ["O", 0.5131, 0.9068, 0.4491], ["O", 0.8045, 0.0977, 0.899], ["Hf", 0.3503, 0.9238, 0.5381], ["O", 0.3405, 0.0945, 0.8984], ["O", 0.1981, 0.2908, 0.5537], ["O", 0.7579, 0.1087, 0.1367], ["Hf", 0.6809, 0.9848, 0.4698], ["Al", 0.9323, 0.3327, 0.2048], ["O", 0.0678, 0.6535, 0.1874], ["O", 0.424, 0.3724, 0.4058], ["Al", 0.8841, 0.1638, 0.4204], ["O", 0.407, 0.9775, 0.7156], ["O", 0.579, 0.3195, 0.5513]]}, "structure_after_r2scan": {"lattice_angstrom": [[11.472, -0.158, -0.353], [-0.158, 10.644, -0.113], [-0.353, -0.113, 10.725]], "sites_fractional": [["O", 0.6087, 0.1443, 0.7388], ["O", 0.9896, 0.2199, 0.0963], ["O", 0.4336, 0.8956, 1.0], ["O", 0.7311, 0.6761, 0.2557], ["O", 0.6508, 0.4225, 0.332], ["O", 0.5853, 0.2757, 0.1276], ["O", 0.0115, 0.4161, 0.6718], ["Al", 0.9325, 0.8044, 0.6508], ["O", 0.1238, 0.7376, 0.3788], ["O", 0.9637, 0.9373, 0.7386], ["O", 0.5615, 0.0945, 0.9694], ["O", 0.6479, 0.5297, 0.0951], ["O", 0.9714, 0.2314, 0.8085], ["O", 0.8111, 0.025, 0.361], ["Al", 0.9249, 0.6561, 0.844], ["O", 0.4897, 0.7161, 0.1808], ["Al", 0.4368, 0.6811, 0.7073], ["Al", 0.2018, 0.7139, 0.878], ["O", 0.2475, 0.5457, 0.2965], ["Hf", 0.0595, 0.9103, 0.3827], ["O", 0.9125, 0.9778, 0.0634], ["Al", 0.0763, 0.2606, 0.6753], ["Hf", 0.0505, 0.5569, 0.3465], ["Al", 0.2883, 0.171, 0.6219], ["Al", 0.5865, 0.9229, 0.0018], ["O", 0.031, 0.3691, 0.3248], ["Al", 0.4265, 0.7109, 0.0034], ["O", 0.0944, 0.0695, 0.9408], ["O", 0.9378, 0.8278, 0.4916], ["Al", 0.3564, 0.9211, 0.8525], ["Al", 0.9439, 0.1297, 0.9548], ["Al", 0.9012, 0.3754, 0.78], ["O", 0.5831, 0.7358, 0.9788], ["O", 0.6788, 0.9018, 0.8774], ["Hf", 0.9625, 0.7997, 0.0787], ["Hf", 0.1607, 0.116, 0.1639], ["Al", 0.1054, 0.5482, 0.6625], ["O", 0.0124, 0.6715, 0.7005], ["O", 0.8086, 0.7296, 0.7229], ["O", 0.0507, 0.7311, 0.9317], ["Al", 0.7141, 0.0219, 0.7812], ["O", 0.9016, 0.8422, 0.2547], ["Al", 0.6341, 0.4912, 0.703], ["O", 0.7065, 0.9347, 0.6372], ["O", 0.1984, 0.327, 0.8109], ["Al", 0.8339, 0.7461, 0.3708], ["O", 0.7127, 0.7951, 0.4539], ["O", 0.216, 0.5716, 0.7852], ["O", 0.4607, 0.6103, 0.4194], ["Al", 0.685, 0.7327, 0.8573], ["Al", 0.4771, 0.752, 0.3379], ["Al", 0.2069, 0.1842, 0.8894], ["Al", 0.7662, 0.4876, 0.9817], ["O", 0.2694, 0.7076, 0.0347], ["O", 0.6526, 0.5728, 0.5626], ["O", 0.5784, 0.7424, 0.7145], ["O", 0.4, 0.3704, 0.1544], ["Al", 0.5173, 0.4263, 0.0612], ["O", 0.825, 0.275, 0.3281], ["O", 0.1647, 0.5526, 0.5141], ["Al", 0.2943, 0.6354, 0.4479], ["Al", 0.3139, 0.3923, 0.279], ["O", 0.393, 0.2578, 0.7152], ["O", 0.2052, 0.8747, 0.8284], ["O", 0.8866, 0.5861, 0.3804], ["O", 0.8278, 0.7131, 0.9714], ["Al", 0.7549, 0.515, 0.2557], ["Al", 0.0988, 0.9823, 0.7948], ["O", 0.3833, 0.1168, 0.5056], ["O", 0.3433, 0.7317, 0.5831], ["O", 0.9028, 0.4998, 0.8892], ["O", 0.586, 0.1552, 0.371], ["O", 0.1917, 0.9596, 0.5034], ["Hf", 0.4123, 0.1814, 0.0815], ["O", 0.0618, 0.0957, 0.3219], ["Al", 0.1075, 0.243, 0.4103], ["O", 0.3734, 0.7415, 0.8381], ["Al", 0.6842, 0.7404, 0.6042], ["O", 0.2397, 0.2346, 0.0447], ["O", 0.6753, 0.8914, 0.1432], ["Hf", 0.3521, 0.4282, 0.8219], ["O", 0.1246, 0.8972, 0.185], ["O", 0.7591, 0.3798, 0.7025], ["O", 0.4246, 0.5369, 0.9728], ["Hf", 0.2108, 0.7316, 0.202], ["O", 0.3284, 0.0677, 0.1872], ["Al", 0.4794, 0.2337, 0.4577], ["O", 0.4656, 0.3132, 0.9279], ["O", 0.8497, 0.4485, 0.1481], ["Al", 0.4795, 0.1697, 0.8253], ["O", 0.3266, 0.7838, 0.3488], ["Al", 0.693, 0.1935, 0.0083], ["O", 0.7255, 0.3348, 0.9457], ["O", 0.1695, 0.112, 0.7218], ["O", 0.6817, 0.5617, 0.8469], ["O", 0.995, 0.1982, 0.5264], ["O", 0.217, 0.2613, 0.2927], ["O", 0.7568, 0.1514, 0.5528], ["Al", 0.6805, 0.2502, 0.643], ["Al", 0.555, 0.4781, 0.4485], ["Al", 0.6365, 0.7108, 0.1326], ["Al", 0.6719, 0.2508, 0.2689], ["O", 0.4653, 0.5159, 0.7083], ["Al", 0.8065, 0.986, 0.1876], ["O", 0.5117, 0.8945, 0.4295], ["O", 0.7945, 0.1131, 0.8989], ["Hf", 0.3582, 0.9194, 0.5256], ["O", 0.3467, 0.0977, 0.8978], ["O", 0.1925, 0.2772, 0.5531], ["O", 0.7502, 0.1377, 0.1534], ["Hf", 0.6714, 0.9874, 0.4635], ["Al", 0.9219, 0.3139, 0.2049], ["O", 0.0498, 0.645, 0.1735], ["O", 0.4214, 0.3728, 0.4022], ["Al", 0.8637, 0.1691, 0.445], ["O", 0.3991, 0.9699, 0.703], ["O", 0.5737, 0.337, 0.563]]}, "run_times": ["r²SCAN and HSE06 on the channel in our DFT code, 2 runs (3 to 12 atoms): 24 to 45 s each on 16 vCPUs (AMD EPYC, Intel Xeon).", "melt and quench of the film with PET-MAD, 16 runs (155 atoms): 2,540 to 5,944 s each on 4 vCPUs (AMD EPYC).", "relaxation of the sheet on the film with PET-MAD and D3, 16 runs (191 atoms): 163 to 2,633 s each on 4 vCPUs (AMD EPYC, Intel Xeon).", "r²SCAN+rVV10 relaxation of the stack in our DFT code, 16 runs (191 atoms): 76 to 162 s each on 16 vCPUs (AMD EPYC, Intel Xeon).", "melt, quench and vibrations of the glass with PET-MAD, on its energy's gradient, 6 runs (117 atoms): 4,605 to 6,360 s each on 4 vCPUs (AMD EPYC).", "r²SCAN relaxation of the glass in our DFT code, 6 runs (117 atoms): 74 to 332 s each on 16 vCPUs (AMD EPYC).", "levels of the glass in our DFT code, once with HSE06 and twice with dielectric-dependent PBE0, 6 runs (117 atoms): 200 to 386 s each on 16 vCPUs (AMD EPYC)."]}